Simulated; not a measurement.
{"formula": "Mg2AgAu5", "space_group": "Pbam", "property": "relaxed structure and formation energy", "method": {"name": "r²SCAN", "program": "dft", "known_error": "On alloys and other crystals with few anions or none in our tests, it missed measured formation enthalpies by 0.05 eV per atom and volumes by 1.5% on average. Its competing phases and elements may have used any of our builds. Put on one zero, their energies agreed within 0.13 meV per atom in nine of ten, but about one magnetic run in fifty ended in another state."}, "notes": ["A learned potential took the relaxation's first steps, and DFT finished it. No distortion of lower symmetry was looked for, except any that an order of spins or orbitals brings, so the crystal may be unstable against one.", "The values with spin–orbit coupling rest on a further run, with no atom moved. All the others leave it out.", "The hull is built from a list of measured and predicted phases of these elements, in the same method. Most of those were relaxed by a learned potential and then loosely by DFT, which in a few left the potential's cell as it was.", "In our tests the cohesive energies of 22 transition metals missed by 0.4 eV per atom on average, and a compound carries its elements' errors in proportion.", "The states at the Fermi level are averaged over about 0.1 eV.", "A label such as Au1 counts that element's sites, in the structure's order.", "The formation energy is relative to hcp Mg, fcc Ag and fcc Au.", "Our list of phases has no other structure of this formula, so none was compared."], "structure": {"cell": {"a": 5.767, "b": 11.565, "c": 4.152}, "sites": [["Mg", "4g", 0.2379, 0.3709, 0], ["Ag", "2b", 0, 0, 0.5], ["Au", "2d", 0, 0.5, 0.5], ["Au", "4g", 0.2388, 0.1208, 0], ["Au", "4h", 0.0084, 0.7507, 0.5]], "relaxed_in": "r²SCAN", "before_relaxation": {"source": "a calculated one from the Alexandria database", "space_group": "Pbam", "cell": {"a": 5.839, "b": 11.708, "c": 4.174}, "sites": [["Mg", "4g", 0.2376, 0.3716, 0], ["Ag", "2b", 0, 0, 0.5], ["Au", "2d", 0, 0.5, 0.5], ["Au", "4g", 0.2395, 0.1216, 0], ["Au", "4h", 0.0096, 0.7512, 0.5]]}}, "values": {"formation_energy_eV_per_atom": -0.368, "energy_above_hull_meV_per_atom": 16, "cohesive_energy_eV_per_atom": 3.29, "band_gap_eV": 0.0, "states_at_fermi_level_per_eV_per_atom": 0.28, "unenhanced_sommerfeld_coefficient_mJ_per_K2_per_mol_of_atoms": 0.65, "density_g_per_cm3": 13.69, "volume_Å3_per_atom": 17.31, "magnetic_order": "none", "formation_energy_with_spin_orbit_eV_per_atom": -0.377, "band_gap_with_spin_orbit_eV": 0.0, "states_at_fermi_level_with_spin_orbit_per_eV_per_atom": 0.28, "dimensions_of_bonding": 3, "is_polar": false, "nearest_neighbours_Å": {"Ag–Au": 2.86, "Mg–Au": 2.88}, "neighbours": {"Mg": "10 Au (3 at 2.88, 3 at 2.89 and 4 at 2.90 Å) and 2 Ag at 2.97 Å [cuboctahedron]", "Ag": "8 Au (4 at 2.86 and 4 at 2.88 Å) and 4 Mg at 2.97 Å [cuboctahedron]", "Au1": "2 Ag at 2.88 Å, 6 Au (2 at 2.90 and 4 at 2.92 Å) and 4 Mg at 2.90 Å [cuboctahedron]", "Au2": "2 Ag at 2.86 Å, 4 Mg (1 at 2.88 and 3 at 2.89 Å) and 6 Au (4 at 2.92 and 2 at 2.95 Å) [cuboctahedron]", "Au3": "4 Mg (2 at 2.88 and 2 at 2.90 Å), 7 Au at 2.88 to 2.95 Å and 1 Ag at 2.88 Å [cuboctahedron]"}, "lowest_mixture_of_other_formulas": [{"formula": "MgAu3", "space_group": "Cmcm", "share_of_atoms": 0.556, "formation_energy_eV_per_atom": -0.408, "structure_is_from": "the Materials Project"}, {"formula": "Mg2Au3", "space_group": "I4/mmm", "share_of_atoms": 0.278, "formation_energy_eV_per_atom": -0.533, "structure_is_from": "Alexandria"}, {"formula": "Ag3Au", "space_group": "Pm-3m", "share_of_atoms": 0.167, "formation_energy_eV_per_atom": -0.059, "structure_is_from": "the Materials Project"}], "energy_above_that_mixture_meV_per_atom": 16}, "notes_on_the_results": {"notes": ["The relaxed crystal is itself among the listed phases, one from Alexandria.", "No lower state came from starting with parallel spins."]}, "run_times": {"relaxation_and_ground_state": ["The learned potential PET-MAD, first guess at the structure, which DFT may not use (16 atoms): 16 s on 4 vCPUs (AMD EPYC).", "r²SCAN single point, 2 runs (16 atoms): 19 s (120 k-points, light settings) and 21 s (32 k-points, spin-polarised) on 4 vCPUs (AMD EPYC).", "r²SCAN single point, 3 runs (16 atoms): from 11 s (288 k-points) to 15 s (120 k-points, spin-polarised, light settings) on 16 vCPUs (AMD EPYC), summing to 38 s.", "r²SCAN relaxation, 2 runs (16 atoms, 5 steps): 15 s (140 k-points) and 24 s (288 k-points) on 16 vCPUs (AMD EPYC).", "r²SCAN single point with band energies (16 atoms, 180 k-points, bands at 156 k-points): 16 s on 16 vCPUs (AMD EPYC).", "r²SCAN single point with density of states (16 atoms, 64 k-points, 512-point k-mesh for the density of states): 19 s on 16 vCPUs (AMD EPYC).", "r²SCAN+SOC single point with density of states (16 atoms, 64 k-points, 512-point k-mesh for the density of states): 48 s on 16 vCPUs (AMD EPYC).", "Together these used 46 vCPU-minutes."]}}